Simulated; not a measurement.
{"formula": "NaBiZnTe3", "space_group": "P2_1/m", "property": "orbital make-up of the electronic states", "method": {"name": "r²SCAN+rVV10, with Löwdin's projections of the states", "program": "our DFT code", "known_error": "In our tests on 61 crystals, our DFT code and VASP agreed within 0.05 eV on a centre and 1 point on a share nine times in ten, but another choice of orbitals often changes a share by 10 to 60% of itself, and typically moves a centre by 0.1 eV, or by 0.3 for an early metal's d and 0.7 for a metal's p."}, "notes": ["Our DFT code projects the states on free atoms' orbitals, made orthogonal by Löwdin's method, and our own script averages over energy, so counts and shares are approximate.", "A shell's centre is the mean energy of the middle 80% of its filled states, over all its element's atoms, and its marks are the means around their 10% and 90% points. Its count includes its share of the bonds, so a formally empty shell has one too.", "In our tests against measurement (in arXiv:1505.05245 and arXiv:2007.11150), r²SCAN put the d states of Zn and Cd 1.6 to 3.2 eV too high.", "Energies are from the valence-band top, and states are counted down to −17 eV. A shell may have gaps between its marks, so its centre is a mean and needn't be a level. Weight in a distant band can pull a mark far out, and the centre too.", "The shares of the highest filled and the lowest empty state are means over any states that are degenerate with them. Those within 0.3 eV can differ, since a flatter band nearby can outweigh that state.", "The rest of the states lies in shells that aren't named, such as most elements' outer s, or in no orbital, as between the atoms. Most metals' empty p shells aren't projected on, so their neighbours' counts and shares take in part of that weight.", "These states are calculated without spin–orbit coupling, which would split Bi 6p and Te 5p.", "The remaining notes are on the crystal's structure and ground state.", "Without spin–orbit coupling, the gap in r²SCAN+rVV10 of a compound of Pb, Bi or Po can be far wider than the real one, as it is in PbTe and Bi₂Te₃.", "With spin–orbit coupling a gap in r²SCAN+rVV10 is usually too narrow, so it needn't be nearer the real one than the gap without."], "values": {"filled_shells": {"Bi 6s": {"electrons_per_atom": 2.0, "centre_eV": -10.4, "lower_mark_eV": -12.5, "upper_mark_eV": -3.9}, "Bi 6p": {"electrons_per_atom": 2.5, "centre_eV": null, "lower_mark_eV": null, "upper_mark_eV": -1.6}, "Zn 3d": {"electrons_per_atom": 10.0, "centre_eV": -6.82, "lower_mark_eV": -7.0, "upper_mark_eV": -6.7}, "Te 5s": {"electrons_per_atom": 1.9, "centre_eV": -10.45, "lower_mark_eV": -11.7, "upper_mark_eV": -7.2}, "Te 5p": {"electrons_per_atom": 4.7, "centre_eV": -1.86, "lower_mark_eV": -4.3, "upper_mark_eV": -0.5}}, "shares_within_0.3_eV_of_the_valence_band_top_percent": {"Te 5p": 89, "Bi 6s": 6, "Bi 6p": 1, "Zn 3d": 1, "the rest": 3}, "shares_within_0.3_eV_of_the_conduction_band_bottom_percent": {"Bi 6p": 41, "Te 5p": 22, "Te 5s": 5, "the rest": 31}, "shares_of_the_highest_filled_state_percent": {"Te 5p": 88, "Bi 6s": 8, "Zn 3d": 1, "Bi 6p": 1, "the rest": 3}, "shares_of_the_lowest_empty_state_percent": {"Bi 6p": 41, "Te 5p": 12, "Te 5s": 9, "the rest": 38}}, "structure": {"cell": {"a": 9.073, "b": 4.338, "c": 9.978, "beta": 102.43}, "sites": [["Na", "2e", 0.1887, 0.25, 0.2374], ["Bi", "2e", 0.6679, 0.25, 0.1384], ["Zn", "2e", 0.0811, 0.25, 0.5973], ["Te", "2e", 0.0879, 0.25, 0.8627], ["Te", "2e", 0.5744, 0.25, 0.8316], ["Te", "2e", 0.7786, 0.25, 0.4797]], "relaxed_in": "r²SCAN+rVV10", "starting_structure": "a calculated one from the Alexandria database"}, "ground_state": {"method": "r²SCAN+rVV10", "program": "our DFT code", "energy_above_hull_meV_per_atom": 64, "magnetic_order": "none"}, "notes_on_the_results": {"notes": ["Part of Bi 6p lies far down, among the s bands, which pull its lower mark down to −9.2 eV, and can pull its centre too, which comes out at −3.47 eV, so neither is given as a value."]}, "run_times": {"this_property": ["Our DFT code, r²SCAN+rVV10 single point with density of states (12 atoms, 54 k-points, 546-point k-mesh for the density of states): 64 s on 16 vCPUs (Intel Xeon)."]}}